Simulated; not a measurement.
{"formula": "La8PtGa2", "space_group": "C2/m", "property": "electric field gradients and quadrupole couplings", "method": {"name": "r²SCAN", "program": "dft", "known_error": "These runs use's own PAW data, which differ from the ground state's."}, "notes": ["The gradients are for atoms at rest. Vzz is the tensor's principal value of largest size. A coupling is the size of eQVzz/h, for the isotope's tabulated quadrupole moment Q (Stone, IAEA, INDC(NDS)-0833, 2021). A site's number counts its element's sites in the structure's order.", "Spin–orbit coupling is left out, which can move the gradients at and beside Pt. In our tests it moved some heavy elements' by next to nothing, and Bi's in Bi₂Se₃ by over half.", "We haven't compared a gradient at Pt with measurement, so the known error doesn't cover it."], "caution": "Some of these results are doubtful; see the notes after them.", "structure": {"cell": {"a": 19.579, "b": 5.152, "c": 6.92, "beta": 104.46}, "sites": [["La", "4i", 0.0911, 0, 0.4486], ["La", "4i", 0.1575, 0, 0.9701], ["La", "4i", 0.287, 0, 0.7035], ["La", "4i", 0.4796, 0, 0.209], ["Pt", "2a", 0, 0, 0], ["Ga", "4i", 0.3185, 0, 0.2717]], "relaxed_in": "r²SCAN", "starting_structure": "a calculated one from the Alexandria database"}, "values": {"sites": {"La1": {"Vzz_1e21_V_per_m2": 6.27, "asymmetry": 0.88, "isotope": "139La", "quadrupole_coupling_size_MHz": 31.2, "highest_NQR_line_MHz": 6.13}, "La2": {"Vzz_1e21_V_per_m2": -11.8, "asymmetry": 0.89, "isotope": "139La", "quadrupole_coupling_size_MHz": 58.9, "highest_NQR_line_MHz": 11.6}, "La3": {"Vzz_1e21_V_per_m2": -2.69, "asymmetry": 0.17, "isotope": "139La", "quadrupole_coupling_size_MHz": 13.4, "highest_NQR_line_MHz": 2.87}, "La4": {"Vzz_1e21_V_per_m2": 7.26, "asymmetry": 0.52, "isotope": "139La", "quadrupole_coupling_size_MHz": 36.2, "highest_NQR_line_MHz": 7.53}, "Pt": {"Vzz_1e21_V_per_m2": -8.6, "asymmetry": 0.85, "Vzz_axis": "at 85° to its shortest bond (to La)"}, "Ga": {"Vzz_1e21_V_per_m2": -2.67, "asymmetry": 0.92, "isotope": "69Ga", "quadrupole_coupling_size_MHz": 11.1, "highest_NQR_line_MHz": 6.26}}}, "ground_state": {"method": "r²SCAN", "program": "dft", "energy_above_hull_meV_per_atom": 39, "magnetic_order": "none"}, "notes_on_the_results": {"notes": ["By Löwdin's projections in the DFT code, Pt's d orbitals hold 8.94 electrons, and dxy + dx²−y² − (dxz + dyz)/2 − dz² is 0.00, with z along the axis of Vzz. These counts move charge from anions to cations, so they compare only between sites with like neighbours, and to about 0.03 electron. A positive imbalance makes Vzz more positive, but uneven p orbitals, which aren't counted, often outweigh it.", "The gradient at Pt is what is left of large parts that cancel.", "At La1, La2, La3, La4 and Ga, a coarser mesh of k-points may change the gradient by up to a quarter, or by 0.04 × 10²¹ V/m² where it is small.", "Where the asymmetry is near 1, Vzz's sign and axis say little."]}, "run_times": {"this_property": ["r²SCAN single point with electric field gradients (11 atoms, 648 k-points): 6.6 min on 4 vCPUs (Intel Xeon).", "r²SCAN single point with electric field gradients on a coarser k-mesh as a check (11 atoms, 280 k-points): 81 s on 4 vCPUs (Intel Xeon).", "r²SCAN single point (11 atoms, 280 k-points): 26 s on 16 vCPUs (AMD EPYC).", "Together these used 39 vCPU-minutes."]}}